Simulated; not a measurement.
{"formula": "Li3In2(PO4)3", "space_group": "R-3", "property": "Seebeck coefficient against doping and temperature", "of": {"carriers": "electrons"}, "method": {"name": "Boltzmann equation at a constant relaxation time, on HSE06's bands with spin–orbit coupling, as our own script fitted them to its levels and r²SCAN's", "program": "The DFT code and BoltzTraP2 26.3.1", "known_error": "In our only tests with gaps over 1 eV in r²SCAN, on three oxides and TiCoSb, whose gaps reach 2.2 eV, it fell short of all 14 measured coefficients, typically by a third."}, "notes": ["BoltzTraP2 interpolated the bands from 48 k-points that symmetry leaves distinct, and misses further points near the edges by about 4 meV.", "Each mass is that of one parabolic band with as many electrons and the same conductivity or Seebeck coefficient.", "The values without an axis are for grains of all orientations side by side.", "While one sign of carrier conducts, the coefficient depends on how the relaxation time changes with energy, and not on its length. The second set of values has scattering in proportion to the density of states, which in doped crystals missed measurements by more, nearly always falling short, and sometimes had the wrong sign.", "The highest power factor is sought among the dopings of 10¹⁷ to 10²¹ per cm³ that give the coefficient the carriers' own sign, and leave the Fermi level within 0.5 eV of the gap.", "Doping only moves the Fermi level in the static crystal's bands, which is crude at 10²¹ per cm³. Phonon drag and polarons are left out, and whether the crystal can be so doped or so heated isn't calculated.", "The remaining notes are on the crystal's structure and ground state.", "The gap in r²SCAN is typically 20 to 30% too narrow, by our tests."], "caution": "Some of these results are doubtful; see the notes after them.", "structure": {"cell": {"a": 8.535, "c": 23.322}, "sites": [["Li", "18f", 0.0193, 0.3781, 0.2137], ["In", "6c", 0, 0, 0.1544], ["In", "6c", 0, 0, 0.3539], ["P", "18f", 0.0007, 0.7033, 0.2489], ["O", "18f", 0.0051, 0.7988, 0.3033], ["O", "18f", 0.0652, 0.8388, 0.5878], ["O", "18f", 0.0783, 0.5684, 0.8654], ["O", "18f", 0.0931, 0.5645, 0.563]], "relaxed_in": "r²SCAN", "starting_structure": "a calculated one from the Materials Project"}, "values": {"net_doping_per_cm3": [1e+18, 1e+19, 1e+20, 1e+21], "seebeck_coefficient_microvolt_per_K": {"300 K": [-419, -227, -76, null], "600 K": [-509, -313, -136, null], "900 K": [-563, -366, -179, null]}, "seebeck_coefficient_with_scattering_by_density_of_states_microvolt_per_K": {"300 K": [-369, -183, -50, null], "600 K": [-460, -266, -96, null], "900 K": [-512, -315, -133, null]}, "seebeck_coefficient_by_axis_microvolt_per_K": {"a": {"300 K": [-419, -228, -76, null], "600 K": [-510, -314, -136, null], "900 K": [-563, -366, -180, null]}, "c": {"300 K": [-419, -227, -76, null], "600 K": [-509, -313, -136, null], "900 K": [-562, -365, -179, null]}}, "conductivity_over_relaxation_time_1e18_per_ohm_m_s": {"300 K": [0.049, 0.49, 4.7, null], "600 K": [0.048, 0.48, 4.6, null], "900 K": [0.046, 0.46, 4.5, null]}, "conductivity_over_relaxation_time_by_axis_1e18_per_ohm_m_s": {"a": {"300 K": [0.048, 0.48, 4.7, null], "600 K": [0.047, 0.47, 4.5, null], "900 K": [0.045, 0.45, 4.4, null]}, "c": {"300 K": [0.051, 0.51, 4.8, null], "600 K": [0.049, 0.49, 4.7, null], "900 K": [0.047, 0.47, 4.6, null]}}, "fermi_level_above_the_conduction_band_bottom_eV": {"300 K": [-0.06, 0.01, 0.13, null], "600 K": [-0.18, -0.05, 0.12, null], "900 K": [-0.31, -0.13, 0.09, null]}, "conductivity_mass_in_electron_masses": {"300 K": [0.57, 0.58, 0.6, null], "600 K": [0.59, 0.59, 0.61, null], "900 K": [0.61, 0.61, 0.63, null]}, "seebeck_mass_in_electron_masses": {"300 K": [0.56, 0.56, 0.57, null], "600 K": [0.57, 0.57, 0.57, null], "900 K": [0.57, 0.57, 0.58, null]}, "highest_power_factor_over_relaxation_time_1e10_W_per_m_K2_s": {"300 K": 3.1, "600 K": 8.5, "900 K": 15}, "doping_at_that_power_factor_per_cm3": {"300 K": 4e+19, "600 K": 1e+20, "900 K": 2e+20}, "seebeck_coefficient_at_that_power_factor_microvolt_per_K": {"300 K": -130, "600 K": -136, "900 K": -139}, "gap_of_these_bands_eV": 5.92}, "ground_state": {"method": "r²SCAN", "program": "dft", "energy_above_hull_meV_per_atom": 8, "magnetic_order": "none"}, "notes_on_the_results": {"notes": ["The bands are r²SCAN's, corrected by a fit to HSE06's own levels at 34 k-points. Near the edges the fit misses a point that is left out of it by about 1 meV, on average.", "The bands have a gap of 5.92 eV, against a gap of 4.75 eV in r²SCAN with spin–orbit coupling.", "Within 0.3 eV of their bottom, the conduction bands have minima at Γ (one valley).", "A null Seebeck coefficient at one doping is where the Fermi level would lie over 0.5 eV beyond the gap, which wasn't calculated."]}, "run_times": {"this_property": ["r²SCAN+SOC single point with band energies, 4 runs (40 atoms, 25 k-points): from 19 s (bands at 3 k-points) to 2.0 min (bands at 67 k-points) on 16 vCPUs (Intel Xeon), summing to 3.5 min.", "Gaussian-process model of a hybrid's correction to the bands, 3 runs: 1 to 2 s each on 4 vCPUs, summing to 5 s.", "HSE06+SOC single point with band energies, 5 runs (40 atoms, 2×2×2 k-mesh, bands at 6 k-points, light settings): 2.6 to 3.7 min each on 32 vCPUs (Intel Xeon), summing to 15 min.", "BoltzTraP2, band interpolation and Boltzmann transport (40 atoms, 20 bands, 48 irreducible k-points): 4 s on 4 vCPUs (AMD EPYC).", "BoltzTraP2, band interpolation and search for valleys (40 atoms, 20 bands, 48 irreducible k-points): 2 s on 4 vCPUs (AMD EPYC).", "Together these used 9.1 vCPU-hours."]}}